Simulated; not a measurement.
{"formula": "BaCaPBr", "space_group": "R3m", "property": "electric field gradients and quadrupole couplings", "method": {"name": "r²SCAN+rVV10", "program": "dft", "known_error": "In our tests on 74 crystals, 83 quadrupole couplings of various elements lay typically 10% from the measured ones, and within 25% four times in five, though small ones can be far off."}, "notes": ["The gradients are for atoms at rest. Vzz is the tensor's principal value of largest size. A coupling is the size of eQVzz/h, for the isotope's tabulated quadrupole moment Q (Stone, IAEA, INDC(NDS)-0833, 2021).", "The remaining notes are on the crystal's structure and ground state.", "The gap in r²SCAN+rVV10 is typically 20 to 30% too narrow, by our tests."], "structure": {"cell": {"a": 4.43, "c": 22.268}, "sites": [["Ba", "3a", 0, 0, 0], ["Ca", "3a", 0, 0, 0.4731], ["P", "3a", 0, 0, 0.7461], ["Br", "3a", 0, 0, 0.229]], "relaxed_in": "r²SCAN+rVV10", "starting_structure": "a calculated one from the Alexandria database"}, "values": {"sites": {"Ba": {"Vzz_1e21_V_per_m2": 0.55, "asymmetry": 0.0, "isotope": "137Ba", "quadrupole_coupling_size_MHz": 3.12, "highest_NQR_line_MHz": 1.56}, "Ca": {"Vzz_1e21_V_per_m2": 2.33, "asymmetry": 0.0, "isotope": "43Ca", "quadrupole_coupling_size_MHz": 2.3, "highest_NQR_line_MHz": 0.492}, "P": {"Vzz_1e21_V_per_m2": 1.23, "asymmetry": 0.0}, "Br": {"Vzz_1e21_V_per_m2": -2.06, "asymmetry": 0.0, "Vzz_axis": "along c", "isotope": "79Br", "quadrupole_coupling_size_MHz": 15.4, "highest_NQR_line_MHz": 7.69}}}, "ground_state": {"method": "r²SCAN+rVV10", "program": "dft", "energy_above_hull_meV_per_atom": 31, "magnetic_order": "none"}, "notes_on_the_results": {"notes": ["By Löwdin's projections, Br's p orbital along the axis of Vzz holds 1.81 electrons, and the two across it 1.82 each on average. These counts move charge from anions to cations, so they compare only between sites with like neighbours, and to about 0.03 electron. In our tests an imbalance of under 0.2 electron followed the gradient poorly."]}, "run_times": {"this_property": ["r²SCAN+rVV10 single point with electric field gradients (4 atoms, 338 k-points): 17 s on 4 vCPUs (Intel Xeon).", "r²SCAN+rVV10 single point (4 atoms, 338 k-points): 24 s on 4 vCPUs (Intel Xeon).", "Together these used 2.7 vCPU-minutes."]}}